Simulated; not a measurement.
{"formula": "Sr2RuO4", "space_group": "I4/mmm", "property": "sound speeds, the Debye temperature, and rough estimates of the thermal conductivity", "method": {"name": "Christoffel's equation for sound, starting from the crystal as relaxed in BEEF-vdW", "program": "VASP 6.6.1", "run_in": "BEEF-vdW", "by_quantity": ["Debye temperature, longitudinal speed of sound, transverse speed of sound: BEEF-vdW, from the elastic constants"], "in_general": "The elastic constants, from strained cells in the ground state's own method, give the speeds and the Debye temperature. Cahill's model gives the conductivity of a glass, and Slack's formula a rough one for the crystal, with no scattering calculated and the anharmonicity guessed from Poisson's ratio. In our test on 51 measured crystals, with r²SCAN's elastic constants, Slack's was typically off by a factor of 2.6, either way. The ground state's own program gives the stresses. Our own scripts fit the elastic constants to them, and apply the published formulas.", "caveats": ["The ground state's runs didn't search the filling of the open d or f shell, so a state of lower energy, perhaps with a gap, may have been missed."]}, "structure": {"cell": {"a": 3.909, "c": 12.963}, "sites": [["Sr", "4e", 0, 0, 0.3525], ["Ru", "2a", 0, 0, 0], ["O", "4c", 0, 0.5, 0], ["O", "4e", 0, 0, 0.1626]], "relaxed_in": "BEEF-vdW", "starting_structure": "a measured one from the Crystallography Open Database"}, "values": {"longitudinal_sound_speed_of_a_polycrystal_in_km/s": 6.05, "shear_sound_speed_of_a_polycrystal_in_km/s": 3.35, "Debye_mean_of_the_sound_speeds_in_km/s": 3.73, "highest_sound_speed_in_any_direction_in_km/s": 6.31, "lowest_sound_speed_in_any_direction_in_km/s": 3.1, "acoustic_impedance_of_a_polycrystal_in_MRayl": 34.5, "Debye_temperature_from_the_elastic_constants_in_K": 459, "least_lattice_thermal_conductivity_at_300_K_by_Cahill's_model_in_W/(m_K)": 1.04, "lattice_thermal_conductivity_at_300_K_by_Slack's_formula_in_W/(m_K)": null}, "notes_on_the_results": {"notes": ["Sound, from the elastic constants by VASP's BEEF-vdW: in a polycrystal 6.05 km/s lengthwise and 3.35 in shear, from a bulk modulus of 123 GPa, a shear modulus of 64.1 GPa and a density of 5.70 g/cm³. Its acoustic impedance is 34.5 MRayl.", "The three waves' speeds in km/s are 6.31, 3.24 and 3.10 along a; 6.10, 3.24 and 3.24 along c. Over all directions they range from 3.10 to 6.31.", "Debye temperature: 459 K, from a mean speed of 3.73 km/s, which is over the single crystal's directions and weights the slowest waves most.", "Cahill's model gives 1.04 W/(m K) at 300 K for the conductivity that its lattice would have as a glass, which is roughly the least that it could have.", "In BEEF-vdW it is a metal, whose electrons carry and scatter heat, so Slack's estimate is left out."]}, "run_times": {"this_calculation": ["The learned potential PET-OMat, finite-difference Hessian to precondition DFT's relaxation, 7 runs (28 atoms): 10 to 11 s each on 4 vCPUs (AMD EPYC), summing to 74 s.", "VASP, BEEF-vdW relaxation in a fixed cell for the elastic constants, 7 runs (28 atoms, 10×10×10 k-mesh, spin-polarised): from 1.9 h (2 steps) to 5.9 h (4 steps) on 32 vCPUs, summing to 31 h.", "Together these used 1002 vCPU-hours."]}}